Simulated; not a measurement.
{"formula": "TlNiO3", "space_group": "Pnma", "property": "magnetic ground state among collinear orders", "method": {"name": "r²SCAN", "program": "dft", "known_error": "On oxides and halides that come out as metals without a U in our tests, it told rightly whether a magnet has a net moment or is an antiferromagnet in 25 of 44, and gave moments to 32 of 38 that have no magnetic order. Its competing phases and elements may have used any of our builds. Put on one zero, their energies agreed within 0.13 meV per atom in nine of ten, but about one magnetic run in fifty ended in another state."}, "notes": ["The moments are spins alone, and a site's is that within a sphere whose radius is about 0.4 of its atom's shortest bond.", "The values with spin–orbit coupling rest on a further run, with no atom moved and the spins started along c. All the others leave it out.", "The polarisation is averaged over about 0.1 eV.", "The measured crystal that matches it was made under high pressure, and may be only metastable at normal pressure.", "Without a U, r²SCAN can turn an insulating oxide or halide with moments into a metal.", "r²SCAN can give a metal moments that are too large, or that the real one lacks, and can choose the wrong order."], "caution": "Some of these results are doubtful; see the notes after them.", "values": {"magnetic_order": "ferromagnetic", "kind_of_order_is_decided_in_this_method": true, "net_moment_μB_per_formula_unit": 1.0, "magnetisation_T": 0.22, "site_moments_μB": {"Ni": 0.97}, "spin_polarisation_at_fermi_level_percent": 100, "whole_band_gap_of_the_insulating_spin_eV": 1.0, "with_spin_orbit": {"sizes_of_spin_moments_μB": {"Ni": 0.97}, "net_spin_moment_μB_per_formula_unit": 1.0}, "without_it_on_the_same_k_points": {"sizes_of_spin_moments_μB": {"Ni": 0.97}, "net_spin_moment_μB_per_formula_unit": 1.0}, "list_of_orders": [{"order": "parallel spins", "energy_meV_per_magnetic_atom": 0}, {"order": "spins opposed in none of the Ni–Ni pairs at 3.74 Å, half at 3.79 Å and none at 5.24 Å", "energy_meV_per_magnetic_atom": 14.1}, {"order": "spins opposed in half of the Ni–Ni pairs at 3.74 Å, none at 3.79 Å and all at 5.24 Å", "energy_meV_per_magnetic_atom": 46}, {"order": "spins opposed in none of the Ni–Ni pairs at 3.74 Å, all at 3.79 Å and none at 5.24 Å", "energy_meV_per_magnetic_atom": 49}, {"order": "spins opposed in all of the Ni–Ni pairs at 3.74 Å, all at 3.79 Å and none at 5.24 Å (0.5 μB on Ni)", "energy_meV_per_magnetic_atom": 215}]}, "structure": {"cell": {"a": 5.35, "b": 7.572, "c": 5.236}, "sites": [["Tl", "4c", 0.0476, 0.25, 0.4849], ["Ni", "4a", 0, 0, 0], ["O", "4c", 0.4591, 0.25, 0.6023], ["O", "8d", 0.2076, 0.5559, 0.7048]], "relaxed_in": "r²SCAN", "starting_structure": "a measured one from the Crystallography Open Database"}, "ground_state": {"method": "r²SCAN", "program": "dft", "energy_above_hull_meV_per_atom": 33}, "notes_on_the_results": {"notes": ["By their coarse meshes of k-points, the list's energies can be several meV off.", "The pairs that O bridges at over 140° are Ni–O–Ni at 3.74 Å (148°) and 3.79 Å (146°).", "This is the lowest state found from 17 collinear starts. The list's distances and energies, per Ni, are from rougher runs with fewer k-points, on the structure relaxed from parallel spins. With the two compared states relaxed and with the full k-points, the best other state lies 14.5 meV per Ni higher. The best other state turns over less often than the simplest orders do, as with two layers up and two down, or unevenly, as with one spin in four. Against parallel spins, the lowest of the simplest lies at +46 meV per Ni with the full k-points. The list leaves out further states, from +50 up.", "It is a half-metal, with its gap in the minority spin."]}}